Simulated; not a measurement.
{"formula": "Ti4Ta2Nb", "space_group": "P-1", "property": "altermagnetism and spin splitting", "method": {"name": "r²SCAN", "program": "dft", "known_error": "Its classing of a given order agreed with a second analysis for all 137 antiferromagnets in our tests, so it is as sure as the calculated order and structure."}, "notes": ["In the calculated order, spins are parallel out to 2.81 Å, and opposed in all of the Ti2–Ti2 pairs at 2.87 Å and in all of the Ti1–Ti2 pairs at 2.91 Å. An element's sites are numbered as they come in the structure. The real crystal's pattern can be another.", "The values leave out spin–orbit coupling."], "caution": "The crystal's structure or ground state is in some doubt; see the notes after the results.", "values": {"is_altermagnet": false, "largest_spin_moment_within_a_sphere_μB": 0.49}, "structure": {"cell": {"a": 2.814, "b": 7.168, "c": 7.174, "alpha": 118.14, "beta": 95.84, "gamma": 99.22}, "sites": [["Ti", "2i", 0.208, 0.721, 0.1478], ["Ti", "2i", 0.4599, 0.5707, 0.7201], ["Ta", "2i", 0.1313, 0.8589, 0.577], ["Nb", "1a", 0, 0, 0]], "relaxed_in": "r²SCAN", "starting_structure": "a calculated one from the Alexandria database"}, "ground_state": {"method": "r²SCAN", "program": "dft", "energy_above_hull_meV_per_atom": 69, "magnetic_order": "antiferromagnetic"}, "notes_on_the_results": {"notes": ["It isn't an altermagnet, since a translation takes one spin's atoms to the other's, which makes the two spins' bands the same at every k-point. None of the orders that were searched is one.", "The remaining notes are on the crystal's structure and ground state.", "DFT often gives a metal weak moments that the real one lacks, so this one's may not be real."]}}